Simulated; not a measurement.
{"formula": "CeMgPt", "space_group": "P-62m", "property": "orbital make-up of the electronic states", "method": {"name": "r²SCAN, with Löwdin's projections of the states", "program": "our DFT code", "known_error": "In our tests on 61 crystals, our DFT code and VASP agreed within 0.05 eV on a centre and 1 point on a share nine times in ten, but another choice of orbitals often changes a share by 10 to 60% of itself, and typically moves a centre by 0.1 eV, or by 0.3 for an early metal's d and 0.7 for a metal's p."}, "notes": ["Our DFT code projects the states on free atoms' orbitals, made orthogonal by Löwdin's method, and our own script averages over energy, so counts and shares are approximate.", "A shell's centre is the mean energy of the middle 80% of its filled states, over all its element's atoms, and its marks are the means around their 10% and 90% points. Its count includes its share of the bonds, so a formally empty shell has one too.", "Energies are from the Fermi level, and states are counted down to −12 eV, or −17 for Ce 5d. A shell may have gaps between its marks, so its centre is a mean and needn't be a level. Weight in a distant band can pull a mark far out, and the centre too.", "Densities of states are of both spins, and are converged to about 5%, except beside narrow peaks and in dips. Those at the Fermi level are averaged over about 0.1 eV, so beside a steep edge they take in its tail.", "The rest of the states lies in shells that aren't named, such as most elements' outer s, or in no orbital, as between the atoms. Most metals' empty p shells aren't projected on, so their neighbours' counts and shares take in part of that weight.", "The d shell of Ce is wide enough to take in part of the neighbours' states, so its weight in the filled states and at the Fermi level can be too high.", "These states are calculated without spin–orbit coupling, which would split Ce 4f and Pt 5d.", "The remaining notes are on the crystal's structure and ground state.", "r²SCAN leaves the 4f electron of trivalent Ce at the Fermi level, which can make an insulator a metal. A partly filled 4f shell has several states in r²SCAN, and a calculation can end in one that is up to 0.1 eV per atom above the lowest.", "r²SCAN can give a metal moments that are too large, or that the real one lacks, and can choose the wrong order."], "caution": "The crystal's structure or ground state is in some doubt; see the notes after the results.", "values": {"filled_shells": {"Ce 5d": {"electrons_per_atom": 2.4, "centre_eV": -2.4, "lower_mark_eV": -4.5, "upper_mark_eV": -0.2}, "Ce 4f": {"electrons_per_atom": 1.2, "centre_eV": -0.26, "lower_mark_eV": -2.0, "upper_mark_eV": -0.1}, "Pt 5d": {"electrons_per_atom": 9.1, "centre_eV": -3.5, "lower_mark_eV": -4.2, "upper_mark_eV": -2.9}}, "states_at_the_fermi_level_per_eV_per_atom": 1.15, "mean_states_per_eV_per_atom_in_ranges_from_the_fermi_level": {"−1.5 to 0 eV": 0.68, "−0.3 to 0 eV": 1.61, "0 to 0.3 eV": 0.99, "0 to 1.5 eV": 1.48}, "shares_at_the_fermi_level_percent": {"Ce 4f": 38, "Ce 5d": 36, "Pt 5d": 4, "the rest": 22}, "states_at_the_fermi_level_per_eV_per_atom_of_its_element": {"Ce 5d": 1.25, "Ce 4f": 1.33, "Pt 5d": 0.14}}, "structure": {"cell": {"a": 7.594, "c": 4.099}, "sites": [["Ce", "3f", 0.4158, 0, 0], ["Mg", "3g", 0.7637, 0, 0.5], ["Pt", "1a", 0, 0, 0], ["Pt", "2d", "1/3", "2/3", 0.5]], "relaxed_in": "r²SCAN", "starting_structure": "a measured one from the Crystallography Open Database"}, "ground_state": {"method": "r²SCAN", "program": "our DFT code", "energy_above_hull_meV_per_atom": 0, "magnetic_order": "ferromagnetic", "kind_of_order_is_decided_in_this_method": false}, "notes_on_the_results": {"notes": ["Within 1.5 eV of the Fermi level the density of states, per eV and atom and averaged over about 0.1 eV, is highest (4.97) at the upper end of that range. Within 1.5 eV of the Fermi level it is lowest (0.34) at −0.90 eV.", "The remaining notes are on the crystal's structure and ground state.", "The magnetic order is undecided, since the lowest states are too close to rank with confidence."]}, "run_times": {"this_property": ["Our DFT code, r²SCAN single point with density of states (18 atoms, 135 k-points, 720-point k-mesh for the density of states, spin-polarised): 12 min on 32 vCPUs (AMD EPYC)."]}}